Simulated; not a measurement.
{"formula": "Li2FeV(PO4)2(OH)2", "space_group": "P-1", "property": "orbital make-up of the electronic states", "method": {"name": "r²SCAN+U (U = 2.5 eV on Fe and 1 eV on V), with Löwdin's projections of the states", "program": "our DFT code", "known_error": "In our tests on eleven compounds of Cr to Ni, VASP's U, which acts on other orbitals than our DFT code's, gave the d states 1 to 9 points more of the valence edge, in one made the lowest empty state another band's, and moved the d states' centre up by up to 0.4 eV and the anion's p down by up to 0.6 in the five where those were compared, while another choice of orbitals often changes a share by 10 to 60% of itself."}, "notes": ["Our DFT code projects the states on free atoms' orbitals, made orthogonal by Löwdin's method, and our own script averages over energy, so counts and shares are approximate.", "A shell's centre is the mean energy of the middle 80% of its filled states, over all its element's atoms, and its marks are the means around their 10% and 90% points. Its count includes its share of the bonds, so a formally empty shell has one too.", "What a shell has below the lowest energy that is counted, as in the 2s bands of N, O and F, is left out, so its count can be short.", "Energies are from the valence-band top, and states are counted down to −12 eV. A shell may have gaps between its marks, so its centre is a mean and needn't be a level. Weight in a distant band can pull a mark far out, and the centre too.", "The U lowers the filled states of the shell that it acts on and raises the empty ones, so these figures depend on its size.", "The shares of the highest filled and the lowest empty state are means over any states that are degenerate with them. Those within 0.3 eV can differ, since a flatter band nearby can outweigh that state.", "The rest of the states lies in shells that aren't named, such as most elements' outer s, or in no orbital, as between the atoms. Most metals' empty p shells aren't projected on, so their neighbours' counts and shares take in part of that weight.", "The remaining notes are on the crystal's structure and ground state.", "In our tests on oxides, the gap in r²SCAN with a U missed measured ones by 0.5 eV on average, and was about as often too wide as too narrow.", "r²SCAN+U can choose the wrong magnetic order, or give one to a crystal that really has none."], "caution": "The crystal's structure or ground state is in some doubt; see the notes after the results.", "values": {"filled_shells": {"Fe 3d": {"electrons_per_atom": 5.6, "centre_eV": -7.04, "lower_mark_eV": -8.7, "upper_mark_eV": -3.2}, "V 3d": {"electrons_per_atom": 3.1, "centre_eV": -2.15, "lower_mark_eV": -6.7, "upper_mark_eV": -0.1}, "H 1s": {"electrons_per_atom": 0.3, "centre_eV": -7.07, "lower_mark_eV": -8.2, "upper_mark_eV": -5.3}, "P 3p": {"electrons_per_atom": 1.0, "centre_eV": -6.6, "lower_mark_eV": -7.9, "upper_mark_eV": -4.0}, "O 2p": {"electrons_per_atom": 5.1, "centre_eV": -4.39, "lower_mark_eV": -7.7, "upper_mark_eV": -2.1}}, "shares_within_0.3_eV_of_the_valence_band_top_percent": {"V 3d": 76, "O 2p": 20, "Fe 3d": 2, "the rest": 2}, "shares_within_0.3_eV_of_the_conduction_band_bottom_percent": {"Fe 3d": 81, "V 3d": 11, "O 2p": 6, "the rest": 1}, "shares_of_the_highest_filled_state_percent": {"V 3d": 74, "O 2p": 25, "the rest": 1}, "shares_of_the_lowest_empty_state_percent": {"Fe 3d": 70, "V 3d": 23, "O 2p": 5, "P 3p": 1, "the rest": 1}}, "structure": {"cell": {"a": 5.112, "b": 5.352, "c": 7.305, "alpha": 106.5, "beta": 108.92, "gamma": 97.6}, "sites": [["Li", "2i", 0.2533, 0.6058, 0.6732], ["Fe", "1a", 0, 0, 0], ["V", "1b", 0, 0, 0.5], ["H", "2i", 0.3598, 0.0628, 0.8443], ["P", "2i", 0.3244, 0.6365, 0.2694], ["O", "2i", 0.1142, 0.659, 0.383], ["O", "2i", 0.1627, 0.9537, 0.7768], ["O", "2i", 0.2675, 0.787, 0.1166], ["O", "2i", 0.3113, 0.3398, 0.1644], ["O", "2i", 0.3686, 0.2486, 0.5688]], "relaxed_in": "r²SCAN+U (U = 2.5 eV on Fe and 1 eV on V)", "starting_structure": "a calculated one from the Alexandria database"}, "ground_state": {"method": "r²SCAN+U", "program": "our DFT code", "energy_above_hull_meV_per_atom": 1, "magnetic_order": "antiferromagnetic"}, "notes_on_the_results": {"notes": ["The remaining notes are on the crystal's structure and ground state.", "The electrons with a U may settle in several states, and this is the lowest that a search found in this cell."]}, "run_times": {"this_property": ["Our DFT code, r²SCAN+U single point with density of states (36 atoms, 72 k-points, 648-point k-mesh for the density of states, spin-polarised): 3.6 min on 16 vCPUs (Intel Xeon)."]}}